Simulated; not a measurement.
{"formula": "MnSiO3", "space_group": "P2_1/c", "property": "core-level binding energy in X-ray photoemission", "of": {"line": "Si 2p3/2"}, "method": {"name": "HSE06 without the valence electrons' spin–orbit coupling, with a core electron taken out of one atom in a supercell of 80 atoms, and the valence electrons relaxed (ΔSCF)", "program": "dft", "known_error": "In our tests without moments, this calculation in HSE06 missed 25 measured lines of B to Ti by 0.45 eV on average, mostly on the low side."}, "notes": ["The spins were started in the crystal's antiferromagnetic order, but without its U.", "Counted from the valence band's top, an energy tells as much of that top as of the atom's charge, and a spectrum that is counted from the Fermi level would lie higher.", "The sites of Si are numbered as the structure lists them, and a value without a site is the mean over its atoms.", "The energies are the calculation's own, with no measured line to set their scale. In the supercell, the DFT code's search for a lower state of the electrons was off. Satellites, vibrations and surfaces are left out.", "The remaining notes are on the crystal's structure and ground state.", "The measured crystal that matches it was made under high pressure, and may be only metastable at normal pressure.", "In our tests on oxides of divalent Mn or Ni, the gap in r²SCAN with a U was mostly too narrow, by up to 1.8 eV.", "r²SCAN+U can choose the wrong magnetic order, or give one to a crystal that really has none."], "structure": {"cell": {"a": 9.616, "b": 9.234, "c": 5.318, "beta": 102.89}, "sites": [["Mn", "4e", 0.2481, 0.0122, 0.4797], ["Mn", "4e", 0.249, 0.649, 0.4836], ["Si", "4e", 0.0505, 0.1653, 0.8004], ["Si", "4e", 0.4552, 0.1628, 0.2414], ["O", "4e", 0.1013, 0.213, 0.1081], ["O", "4e", 0.1225, 0.6593, 0.77], ["O", "4e", 0.1297, 0.0182, 0.7548], ["O", "4e", 0.3722, 0.6615, 0.1945], ["O", "4e", 0.3801, 0.0071, 0.2187], ["O", "4e", 0.3968, 0.2404, 0.4792]], "relaxed_in": "r²SCAN+U (U = 1.7 eV on Mn)", "starting_structure": "a measured one from the Crystallography Open Database"}, "values": {"binding_energy_from_the_valence_band_top_eV": 100.38, "binding_energy_from_the_valence_band_top_by_site_eV": {"Si1": 100.43, "Si2": 100.33}, "counted_from": "the valence band's top"}, "ground_state": {"method": "r²SCAN+U", "program": "dft", "energy_above_hull_meV_per_atom": 0, "magnetic_order": "antiferromagnetic"}, "notes_on_the_results": {"notes": ["The same calculation in plain r²SCAN gives a mean of 103.35 eV. Part of that difference is the core's own, and alike in all of the element's crystals.", "The hole leaves the supercell charged. The DFT code adds 0.64 eV for its periodic images, with the electrons' permittivity of 3.2 to 3.4 that it gives in PBEsol+U."]}, "run_times": {"this_property": ["HSE06 single point (40 atoms, 10 k-points, spin-polarised): 84 s on 16 vCPUs (AMD EPYC).", "PBEsol+U DFPT permittivity and Born charges with their ground state (40 atoms, 20 k-points, further k-points of its own for the field's response, spin-polarised): 2.1 min on 16 vCPUs (AMD EPYC).", "pydefect, image-charge correction: 2 s on 4 vCPUs (AMD EPYC).", "HSE06 ΔSCF core-level binding energy from a ground state and a core-hole run, 2 runs (80 atoms, 5 k-points, spin-polarised): 58 to 60 min each on 16 vCPUs (AMD EPYC).", "r²SCAN+U single point (40 atoms, 10 k-points, spin-polarised): 41 s on 4 vCPUs (AMD EPYC).", "r²SCAN single point (40 atoms, 10 k-points, spin-polarised): 38 s on 4 vCPUs (AMD EPYC).", "r²SCAN ΔSCF core-level binding energy from a ground state and a core-hole run, 2 runs (80 atoms, 5 k-points, spin-polarised): 2.4 to 2.5 min each on 16 vCPUs (AMD EPYC).", "Together these used 34 vCPU-hours."]}}